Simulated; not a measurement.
{"formula": "Ca2NiIr3Ge4", "space_group": "P-4m2", "property": "orbital make-up of the electronic states", "method": {"name": "r²SCAN, with Löwdin's projections of the states", "program": "our DFT code", "known_error": "In our tests on 61 crystals, our DFT code and VASP agreed within 0.05 eV on a centre and 1 point on a share nine times in ten, but another choice of orbitals often changes a share by 10 to 60% of itself, and typically moves a centre by 0.1 eV, or by 0.3 for an early metal's d and 0.7 for a metal's p."}, "notes": ["Our DFT code projects the states on free atoms' orbitals, made orthogonal by Löwdin's method, and our own script averages over energy, so counts and shares are approximate.", "A shell's centre is the mean energy of the middle 80% of its filled states, over all its element's atoms, and its marks are the means around their 10% and 90% points. Its count includes its share of the bonds, so a formally empty shell has one too.", "Energies are from the Fermi level, and states are counted down to −12 eV, or −17 for Ge 4s and Ge 4p. A shell may have gaps between its marks, so its centre is a mean and needn't be a level. Weight in a distant band can pull a mark far out, and the centre too.", "Densities of states are of both spins, and are converged to about 5%, except beside narrow peaks and in dips. Those at the Fermi level are averaged over about 0.1 eV, so beside a steep edge they take in its tail.", "The rest of the states lies in shells that aren't named, such as most elements' outer s, or in no orbital, as between the atoms. Most metals' empty p shells aren't projected on, so their neighbours' counts and shares take in part of that weight.", "The empty d shell of Ca is projected on for the shares, and not for the counts.", "The d shell of Ca is wide enough to take in part of the neighbours' states, so its weight at the Fermi level can be too high.", "These states are calculated without spin–orbit coupling, which would split Ir 5d."], "caution": "The crystal's structure or ground state is in some doubt; see the notes after the results.", "values": {"filled_shells": {"Ni 3d": {"electrons_per_atom": 8.9, "centre_eV": -2.13, "lower_mark_eV": -3.5, "upper_mark_eV": -1.2}, "Ir 5d": {"electrons_per_atom": 8.2, "centre_eV": -3.14, "lower_mark_eV": -5.4, "upper_mark_eV": -1.3}, "Ge 4s": {"electrons_per_atom": 1.5, "centre_eV": -9.49, "lower_mark_eV": -11.3, "upper_mark_eV": -4.1}, "Ge 4p": {"electrons_per_atom": 3.0, "centre_eV": -4.02, "lower_mark_eV": -6.7, "upper_mark_eV": -0.9}}, "states_at_the_fermi_level_per_eV_per_atom": 0.56, "mean_states_per_eV_per_atom_in_ranges_from_the_fermi_level": {"−1.5 to 0 eV": 0.46, "−0.3 to 0 eV": 0.48, "0 to 0.3 eV": 0.56, "0 to 1.5 eV": 0.47}, "shares_at_the_fermi_level_percent": {"Ir 5d": 32, "Ge 4p": 30, "Ca 3d": 14, "Ni 3d": 11, "Ge 4s": 4, "the rest": 9}, "states_at_the_fermi_level_per_eV_per_atom_of_its_element": {"Ca 3d": 0.4, "Ni 3d": 0.6, "Ir 5d": 0.6, "Ge 4s": 0.05, "Ge 4p": 0.42}}, "structure": {"cell": {"a": 4.165, "c": 10.195}, "sites": [["Ca", "2g", 0, 0.5, 0.2481], ["Ni", "1a", 0, 0, 0], ["Ir", "1b", 0.5, 0.5, 0], ["Ir", "2g", 0, 0.5, 0.6316], ["Ge", "1c", 0.5, 0.5, 0.5], ["Ge", "1d", 0, 0, 0.5], ["Ge", "2g", 0, 0.5, 0.8738]], "relaxed_in": "r²SCAN", "starting_structure": "a calculated one from the Alexandria database"}, "ground_state": {"method": "r²SCAN", "program": "our DFT code", "energy_above_hull_meV_per_atom": 69, "magnetic_order": "ferromagnetic", "kind_of_order_is_decided_in_this_method": false}, "notes_on_the_results": {"notes": ["Within 1.5 eV of the Fermi level the density of states, per eV and atom and averaged over about 0.1 eV, is highest (0.76) at the lower end of that range. Within 1.5 eV of the Fermi level it is lowest (0.29) at the upper end of that range.", "The remaining notes are on the crystal's structure and ground state.", "The magnetic order is undecided, since the lowest states are too close to rank with confidence. DFT often gives a metal weak moments that the real one lacks, so this one's may not be real."]}, "run_times": {"this_property": ["Our DFT code, r²SCAN single point with density of states, 4 runs (10 atoms, 1,792-point k-mesh for the density of states, spin-polarised): from 77 s (324 k-points) to 2.4 min (1,014 k-points) on 16 vCPUs (AMD EPYC), summing to 7.4 min.", "Of these, the runs added for the analysis of the shells (methods run: r²SCAN) used 57 vCPU-minutes.", "Of these, the runs added for the analysis of the Fermi level (methods run: r²SCAN) used 61 vCPU-minutes.", "A calculation may also rest on runs that weren't added for it."]}}